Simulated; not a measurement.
{"formula": "Ca4SbBr5", "space_group": "C2/m", "property": "spin–orbit splittings at the band edges", "method": {"name": "r²SCAN with spin–orbit coupling", "program": "dft", "known_error": "In our tests on 11 semiconductors with no atom heavier than tellurium, r²SCAN's split-off energies were typically 5% under the measured ones (in Carrier and Wei, arXiv:cond-mat/0403409), while its gaps are usually too narrow, and its spin splittings have had only one test against measurement (Sakano et al., arXiv:1205.3005)."}, "notes": ["The bands, and so the gap, were made self-consistent with spin–orbit coupling, with no atom moved.", "The crystal has an inversion, which with time reversal keeps every level twofold, so no band's spins are split.", "Coordinates of k are in the reciprocal axes of the conventional cell.", "The remaining notes are on the crystal's structure and ground state.", "The gap of a halide in r²SCAN+rVV10 is typically 25 to 35% too narrow, by our tests."], "structure": {"cell": {"a": 18.497, "b": 4.33, "c": 8.466, "beta": 106.35}, "sites": [["Ca", "4i", 0.1704, 0, 0.1151], ["Ca", "4i", 0.495, 0, 0.7476], ["Sb", "2a", 0, 0, 0], ["Br", "2c", 0, 0, 0.5], ["Br", "4i", 0.3317, 0, 0.138], ["Br", "4i", 0.3283, 0, 0.6557]], "relaxed_in": "r²SCAN+rVV10", "starting_structure": "a calculated one from the Alexandria database"}, "values": {"r²SCAN_gap_without_the_coupling_eV": 1.6, "r²SCAN_gap_with_the_coupling_eV": 1.56, "valence_top_at": "Γ", "conduction_bottom_at": "zone-boundary point k = (1, 0, 0)", "valence_spin_splitting_meV": 0, "valence_spin_splitting_coefficient_α_eV_Å": 0, "conduction_spin_splitting_meV": 0, "conduction_spin_splitting_coefficient_α_eV_Å": 0}, "ground_state": {"method": "r²SCAN+rVV10", "program": "dft", "energy_above_hull_meV_per_atom": 15, "magnetic_order": "none"}, "notes_on_the_results": {"notes": ["Without the coupling, neither edge is a threefold level that lies clear of the other bands, so no split-off energy is given."]}, "run_times": {"this_property": ["r²SCAN single point, 2 runs (10 atoms): 7 s (36 k-points) and 19 s (135 k-points) on 4 vCPUs (Intel Xeon 6975P-C).", "r²SCAN single point with band energies, 2 runs (10 atoms, 36 k-points): 17 s (bands at 11 k-points) and 28 s (bands at 65 k-points) on 4 vCPUs (Intel Xeon).", "r²SCAN+SOC single point with band energies (10 atoms, 36 k-points, with a search for the band edges over many further k-points): 19 s on 16 vCPUs (Intel Xeon).", "Together these used 9.8 vCPU-minutes."]}}